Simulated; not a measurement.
{"formula": "Rb3LuF6", "space_group": "C2/m", "property": "band gap", "method": {"name": "HSE06, without phonons or spin–orbit coupling, but for the values that name the coupling", "program": "dft"}, "notes": ["The change that spin–orbit coupling makes to the gap is from HSE06 made self-consistent with it.", "Coordinates of k are in the reciprocal axes of the conventional cell.", "The remaining notes are on the crystal's structure and ground state.", "r²SCAN puts Lu's filled 4f levels above fluorine's 2p band, so a fluoride's gap can be too narrow in r²SCAN. In our tests two Lu fluorides' gaps lay 1.2 to 1.3 eV under those with Y in place of Lu, against 0.2 to 0.3 in HSE06."], "caution": "The crystal's structure or ground state is in some doubt; see the notes after the results.", "values": {"band_gap_eV": 8.03, "gap_type": "direct", "valence_top_at": "Γ", "conduction_bottom_at": "Γ", "least_direct_gap_eV": 8.03, "band_gap_with_spin_orbit_eV": 7.84, "least_direct_gap_with_spin_orbit_eV": 7.84}, "structure": {"cell": {"a": 11.231, "b": 6.548, "c": 6.708, "beta": 123.7}, "sites": [["Rb", "2a", 0, 0, 0], ["Rb", "4i", 0.244, 0, 0.7274], ["Lu", "2d", 0, 0.5, 0.5], ["F", "4i", 0.2892, 0, 0.1803], ["F", "8j", 0.0646, 0.2717, 0.3519]], "relaxed_in": "r²SCAN", "starting_structure": "a calculated one from the Alexandria database"}, "ground_state": {"method": "r²SCAN", "program": "dft", "energy_above_hull_meV_per_atom": 9, "band_gap_eV": 5.82, "magnetic_order": "none"}, "notes_on_the_results": {"notes": ["The valence bands are as high at the zone-boundary point k = (0.5, 0.5, −0.5), to within 0.01 eV.", "The remaining notes are on the crystal's structure and ground state.", "The crystal lies 9 meV per atom above another structure of this formula, one built by analogy with a form of Rb₃LuCl₆, in space group C2/c."], "on_the_method": {"known_error": "In our tests on 19 halides to which it gave over 6 eV, HSE06 was 2 eV narrower than the measured gap on average."}}, "run_times": {"this_property": ["HSE06 single point with band energies (10 atoms, 3×3×3 k-mesh, bands at 6 k-points): 24 s on 16 vCPUs (Intel Xeon).", "r²SCAN+SOC single point with band energies (10 atoms, 3×3×3 k-mesh, with a search for the band edges over many further k-points): 10 s on 16 vCPUs (Intel Xeon).", "HSE06+SOC single point with band energies (10 atoms, 3×3×3 k-mesh, bands at 1 k-point): 66 s on 16 vCPUs (Intel Xeon).", "Together these used 27 vCPU-minutes."]}}